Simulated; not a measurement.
{"formula": "Li2SrMnCl8", "space_group": "P-1", "property": "magnetic ordering temperature, exchange couplings and magnons", "method": {"name": "r²SCAN+U+rVV10 (U = 1.7 eV on Mn) fit to collinear orders' energies, with a classical Monte Carlo", "program": "The DFT code and UppASD 6.0.2", "known_error": "On oxides and fluorides with a U it was mostly too low, and came within a quarter of the measured ordering temperature for 7 of 9 in our first test but only 1 of 11 in a second, where it gave 0.1 to 2 times the measured one, and it was far too high for a ferromagnetic iodide."}, "notes": ["These values belong to the calculated collinear order, which may well not be the real one, and another order would have others.", "The couplings are from the energies of collinear orders, with the relaxed crystal held. 14 runs were made, in cells of up to 24 atoms. The k-meshes have 36 to 40 points.", "The magnons are from linear spin-wave theory without anisotropy.", "The Curie–Weiss temperature is much rougher than an ordering temperature, and can have the wrong sign where couplings compete.", "A coupling's neighbours are the number of such pairs that an atom of its first site has, on average.", "With the same couplings, quantum spins S would have mean-field and Curie–Weiss temperatures (S + 1)/S times as large as these classical ones.", "With a U the couplings and magnons may still be too strong. Classical spins order too low, which can hide that in the temperature.", "The remaining notes are on the crystal's structure and ground state.", "In our tests on five chlorides and bromides, the gap in r²SCAN with a U was up to 1.5 eV too narrow.", "r²SCAN+U+rVV10 can choose the wrong magnetic order, or give one to a crystal that really has none."], "caution": "Some of these results are doubtful; see the notes after them.", "structure": {"cell": {"a": 6.094, "b": 6.335, "c": 8.074, "alpha": 65.92, "beta": 89.47, "gamma": 81.3}, "sites": [["Li", "2i", 0.4771, 0.3134, 0.2004], ["Sr", "1a", 0, 0, 0], ["Mn", "1b", 0, 0, 0.5], ["Cl", "2i", 0.0747, 0.2746, 0.2165], ["Cl", "2i", 0.154, 0.2029, 0.6342], ["Cl", "2i", 0.3343, 0.7787, 0.5149], ["Cl", "2i", 0.4332, 0.7234, 0.0707]], "relaxed_in": "r²SCAN+U+rVV10 (U = 1.7 eV on Mn)", "starting_structure": "a calculated one from the Alexandria database"}, "values": {"neel_temperature_K": 5.2, "mean_field_temperature_K": 7.3, "curie_weiss_temperature_K": 4.8, "model_keeps_the_order": true, "magnon_bandwidth_meV": 2.1, "fastest_magnon_speed_km_per_s": 0.34, "slowest_magnon_speed_km_per_s": 0.24, "mean_spins_with_what_they_induce_μB": {"Mn": 3.0}, "chief_couplings": [{"pair": "Mn–Mn", "distance_Å": 6.09, "neighbours": 2, "spins": "parallel", "J_meV": 0.39}, {"pair": "Mn–Mn", "distance_Å": 6.34, "neighbours": 2, "spins": "parallel", "J_meV": 0.33}, {"pair": "Mn–Mn", "distance_Å": 7.97, "neighbours": 2, "spins": "opposed", "J_meV": -0.1}, {"pair": "Mn–Mn", "distance_Å": 8.07, "neighbours": 2, "spins": "opposed", "J_meV": -0.06}, {"pair": "Mn–Mn", "distance_Å": 8.1, "neighbours": 2, "spins": "parallel", "J_meV": 0.06}]}, "ground_state": {"method": "r²SCAN+U+rVV10", "program": "dft", "energy_above_hull_meV_per_atom": 76, "magnetic_order": "antiferromagnetic", "kind_of_order_is_decided_in_this_method": false}, "notes_on_the_results": {"notes": ["Some of its fitted couplings may be false, so none of these values can be relied on.", "They are fitted to E = −Σ J e·e over pairs of unit vectors, so a positive J favours parallel spins. There are 5 couplings, out to 8.1 Å, which take in those of longer bonds. The fit misses the energies by 0.05 meV per spin, where those energies span 1.6 meV per spin. So large a misfit could hide weak couplings that matter, so the results are rough.", "All of one atom's couplings add up to: Mn +1.89 meV. In such a sum each counts as positive where it favours this order. In the model, parallel spins lie 0.32 meV per spin above this order, with the structure held.", "In the model this order is stable against every small turn, so no spiral, canting or other order lies lower.", "The fit has strong couplings of opposite signs at about 8.0 Å. They may stand in for a longer bond that it lacks, in which case its ordering temperature and magnons may be far off.", "The remaining notes are on the crystal's structure and ground state.", "The magnetic order is undecided, since the lowest states are too close to rank with confidence.", "The gap depends on the order: in r²SCAN+U+rVV10 and on the same k-points, another state, with a net moment of 3.0 μB per formula unit, has a gap that is 0.20 eV narrower."]}, "run_times": {"this_property": ["r²SCAN+U+rVV10 single point, 14 runs (24 atoms, spin-polarised): from 9 s to 24 s (both of those: 40 k-points) on 16 vCPUs, summing to 3.6 min.", "UppASD, classical Heisenberg Monte Carlo temperature scan with the model's ground state and spin waves (2 spins and 10 couplings per cell, supercells of some thousands of spins): 21 s on 16 vCPUs (AMD EPYC).", "Together these used 64 vCPU-minutes."]}}